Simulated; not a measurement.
{"formula": "Ba2In7Sn", "space_group": "P-4m2", "property": "Bader charges", "method": {"name": "r²SCAN, with Bader's analysis of the density", "program": "our DFT code", "known_error": "In our tests on over 100 crystals, our DFT code's and VASP's mean charges of an element differed by 0.01 e in the median, and by about 0.3 e at most, in perchlorates, where our DFT code's match a calculation with all the electrons."}, "notes": ["Sites are numbered by element in the order of the structure's list, and are given only where an element's atoms differ by 0.05 e or more.", "A Bader charge is not an oxidation state: in a salt it's usually smaller, and in an alloy it also counts how the atoms share the space.", "Our own script averages the atoms' charges, and gives any maximum of the density on a bond between two like atoms of a non-metal or metalloid to those atoms.", "Electrons between the atoms, as in an electride, count as an atom's unless the density has a maximum there.", "The values leave out spin–orbit coupling.", "The remaining notes are on the crystal's structure and ground state.", "r²SCAN puts grey tin, the reference for Sn, about 0.1 eV per atom too far below white tin, the metal (against the real difference in Mehl et al., arXiv:2010.07168). So a metal's formation energy can be about 0.1 eV too high for each Sn atom, as our fit to measured intermetallics also finds, with a wide scatter. That changes its energy above the hull only where elemental Sn is a competing phase."], "values": {"mean_charges_e": {"Ba": 1.29, "In": -0.3, "Sn": -0.46}, "charges_of_unlike_sites_e": {"In1": -0.25, "In2": -0.25, "In3": -0.26, "In4": -0.29, "In5": -0.39}, "mean_basin_volumes_Å3": {"Ba": 30.7, "In": 30.4, "Sn": 33.2}}, "structure": {"cell": {"a": 5.098, "c": 11.829}, "sites": [["Ba", "2g", 0, 0.5, 0.2504], ["In", "1a", 0, 0, 0], ["In", "1b", 0.5, 0.5, 0], ["In", "1c", 0.5, 0.5, 0.5], ["In", "2g", 0, 0.5, 0.6306], ["In", "2g", 0, 0.5, 0.8701], ["Sn", "1d", 0, 0, 0.5]], "relaxed_in": "r²SCAN", "starting_structure": "a calculated one from the Alexandria database"}, "ground_state": {"method": "r²SCAN", "program": "our DFT code", "energy_above_hull_meV_per_atom": 7, "magnetic_order": "none"}, "run_times": {"this_property": ["Our DFT code, r²SCAN single point with Bader charges (10 atoms, 294 k-points): 38 s on 4 vCPUs (AMD EPYC)."]}}